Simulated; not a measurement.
{"material": "amorphous Ga₉₁Mg₉ oxide", "nominal_atomic_percent": {"Ga": 37.07, "Mg": 3.67, "O": 59.27}, "how_its_cells_were_made": "The learned potential PET-MAD-S 1.6 cooled 6 melts of about 102 atoms (starting temperature 2700 to 3100 K) at 60 to 69 K/ps, with its pressure corrected to DFT's, to 45% of their starting temperature, and then to 300 K in a few ps. VASP, in r²SCAN+rVV10 without spin, then relaxed each glass's atoms and volume at 0 K. Springs kept the hot anions from pairing. So fast a quench leaves more disorder than a real glass has, and the composition may really crystallise or unmix.", "cell": "Number 3 of 6. One cell's values scatter about the glass's.", "atoms_in_the_cell": {"Ga": 38, "Mg": 3, "O": 60}, "structure": {"method": "A learned potential's quench, last relaxed in r²SCAN+rVV10 by our DFT code.", "cubic_cell_side_angstrom": 10.572, "positions_angstrom": {"Ga": [[9.65, 8.4, 2.04], [8.32, 2.11, 5.94], [7.09, 7.78, 3.56], [6.86, 10.25, 2.56], [10.07, 0.84, 8.44], [3.68, 3.79, 9.95], [2.62, 6.56, 0.75], [7.83, 6.21, 9.38], [0.85, 1.99, 5.49], [1.72, 3.47, 1.8], [6.01, 7.58, 0.35], [2.66, 1.17, 9.58], [5.03, 5.95, 5.15], [1.05, 9.41, 10.27], [9.16, 4.14, 7.94], [2.68, 7.33, 6.48], [2.59, 7.69, 3.55], [10.55, 7.13, 4.61], [5.05, 2.51, 4.68], [1.79, 10.04, 7.21], [1.25, 6.13, 9.04], [9.92, 8.05, 7.45], [4.41, 2.03, 1.55], [2.34, 4.72, 4.66], [7.32, 9.44, 6.11], [4.52, 9.6, 5.15], [7.72, 9.46, 9.42], [10.3, 4.33, 0.19], [4.07, 9.5, 1.27], [2.57, 0.5, 3.51], [9.82, 4.18, 3.92], [3.41, 3.61, 7.2], [7.94, 6.04, 6.06], [7.34, 2.55, 2.9], [7.83, 5.57, 1.78], [6.32, 4.06, 7.47], [4.7, 9.43, 8.34], [4.51, 6.2, 8.4]], "Mg": [[9.66, 0.99, 0.77], [4.85, 5.09, 2.42], [9.84, 10.11, 4.59]], "O": [[0.42, 9.37, 8.4], [3.16, 6.32, 2.49], [1.25, 5.1, 0.88], [3.58, 3.97, 1.22], [8.6, 9.44, 3.2], [5.56, 9.72, 6.73], [0.01, 2.79, 1.14], [2.08, 3.3, 5.85], [6.91, 2.19, 4.67], [0.8, 0.94, 9.79], [9.56, 5.65, 5.0], [10.33, 9.68, 0.97], [1.77, 6.49, 4.92], [2.59, 9.2, 5.83], [8.71, 0.41, 9.64], [4.12, 7.83, 0.52], [3.25, 0.06, 8.18], [4.13, 4.43, 4.32], [4.21, 1.96, 10.3], [3.01, 5.68, 9.61], [9.8, 2.64, 4.89], [6.35, 8.53, 1.95], [5.87, 9.52, 9.74], [5.53, 2.98, 2.71], [8.25, 8.95, 7.72], [0.71, 0.9, 6.94], [3.99, 0.91, 4.69], [7.97, 4.06, 6.35], [3.77, 7.85, 7.96], [8.9, 6.35, 7.72], [5.14, 0.33, 1.86], [2.52, 2.96, 8.69], [6.18, 5.77, 1.09], [1.24, 7.5, 10.37], [9.22, 2.31, 7.64], [2.67, 1.88, 2.31], [5.05, 2.97, 6.51], [0.92, 0.63, 4.23], [0.11, 4.61, 8.94], [3.19, 9.37, 3.02], [0.65, 7.94, 3.09], [7.56, 4.35, 8.87], [6.23, 6.07, 3.74], [10.29, 8.54, 5.71], [4.11, 7.58, 4.95], [8.02, 7.88, 10.39], [8.4, 4.06, 2.76], [6.06, 6.81, 9.17], [8.86, 5.41, 0.25], [1.06, 4.13, 3.46], [1.04, 6.97, 7.45], [6.22, 9.59, 4.28], [3.47, 5.51, 6.75], [7.66, 7.73, 5.35], [6.11, 5.78, 6.63], [7.9, 1.14, 1.95], [4.86, 4.32, 8.63], [8.66, 6.94, 2.66], [2.68, 10.17, 0.23], [8.49, 0.27, 5.81]]}}, "density": {"method": "The volume that VASP's r²SCAN+rVV10 gave after the learned potential's quench.", "known_error": "It was 4% from the measured density (root mean square) in 45 oxide glasses and dense films.", "g_per_cm3": 5.18}, "thermal_conductivity": {"method": "Calculated by the harmonic theory of Allen and Feldman, in r²SCAN+rVV10 without spin, by our plane-wave PAW DFT code. That relaxed the cell's atoms again at its volume, to 0.003 eV/Å, and found its force constants by perturbation theory, at 500 eV and Γ. They were interpolated to 4×4×4 wavevectors, with the long-ranged forces of the Born charges. A mode's diffusivity sums its couplings to the others by the heat flux, and we gave that sum's delta function a Gaussian's standard deviation of 1.1 meV, which is four spacings of the lower half of the modes. The modes have Bose–Einstein statistics, and the structure is frozen at every temperature. Anharmonicity, the long free paths of sound waves, any electrons' heat and a film's interfaces are left out.", "known_error": "It usually reads low, and it failed its check on films. For about 55 bulk oxide glasses at room temperature, it gave a median 0.8 of the measured value, and 0.65 to 1.1 for eight in ten. About a quarter of those were measured as diffusivities, which we multiplied by our own heat capacities. For 19 oxide and nitride films the median was 0.8 too, but that range was 0.5 to 1.6, and it predicted the changes between one laboratory's films no better than assuming none. In–Zn and In–Ga–Zn oxides read 0.45 to 0.75, and no oxide of Hf or Zr could be checked. Other temperatures are nearly unchecked, and the cold values can be much lower still, as Si₃N₄'s was at 100 K.", "at_300_k_w_per_m_k": 0.938, "along_x_y_and_z_at_300_k_w_per_m_k": [0.946, 0.957, 0.91], "by_temperature_w_per_m_k": {"100 K": 0.491, "150 K": 0.673, "200 K": 0.795, "250 K": 0.879, "300 K": 0.938, "400 K": 1.01, "500 K": 1.05, "600 K": 1.07}}, "dielectric_response": {"method": "Perturbation theory in r²SCAN+rVV10 by our DFT code, on a shifted 2×2×2 mesh, with the ions' part from the harmonic modes at Γ. One soft mode can dominate that part in a cell.", "known_error": "These weren't themselves checked against measurements. In 356 oxide cells both constants were a median 2% above those of a method in VASP, whose static constant erred by about 25% against measured oxides. That one was 1.6 to 1.8 times too high for five of nine films with much La or Zr, and only 0.4 to 0.6 of the four highest measured constants, those of Nb₂O₅, SrTa₂O₆, LaLuO₃ and a bismuth borate.", "electronic_dielectric_constant": 3.55, "static_dielectric_constant": 11.2, "mean_born_charges_e": {"Ga": 2.95, "Mg": 2.16, "O": -1.97}}, "run_times": ["r²SCAN+rVV10 relaxation, perturbation theory with a field and Allen–Feldman sums in our DFT code (101 atoms): 607 s on 16 vCPUs (AMD EPYC)."]}